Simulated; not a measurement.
{"film": "amorphous In–Ga oxide (In:Ga = 1:2)", "defect": "one added H", "series": "Added H atoms in amorphous In–Ga oxide (In:Ga = 1:2), from site to site", "method": "Plane-wave PAW DFT in our DFT code, at the one k-point (¼, ¼, ¼) and at the film's own fixed lattice. r²SCAN found the structures, with the middle of a smooth cutoff at 330 eV in the searches and then at 540 eV. HSE06, DD-PBE0 and HISS are single points at those structures, at 510 eV. DD-PBE0 has 1/ε∞ = 0.284 of exact exchange, by the film's calculated ε∞, and HISS is a double range-separated hybrid. An even number of electrons was relaxed without spin, and then tested for a lower magnetic state in r²SCAN, but in the hybrids only at saddles with a narrow gap. \"HSE06, relaxed\" is no single point, but has each structure converged again in HSE06. At each charge DFT relaxed starting structures about the site, and for a full shell that stayed there a learned potential proposed more. The lowest form at the site was taken, which needn't be the lowest in the cell. Where hops were searched, it then settled, step by step, into any lower minimum that it reaches with its electrons kept, either over less than 0.2 eV or, if that minimum is no hop away, by a way no higher than its lowest hop. Values are for the settled form unless they say otherwise. H was searched throughout one sphere, of radius 3.5 Å about an O, so its forms lie at different places. At +1 it's a hydroxyl. At −1 it was searched as H⁻ on metal, and separately as a hydroxyl beside two electrons that metals trap within 4.2 Å of the H, and a level takes the lower of those in each method unless it says otherwise. That second search mostly began by drawing two metals together as the O between them made way. It had no learned potential, hops or settling, so how fast its form arises is unknown, and charge 0 wasn't started from it. A hop moves an O or H by over 1.5 Å to another site, or changes what an H is bonded to. It keeps any trapped electrons at every minimum and saddle on its way, and in r²SCAN has a barrier back of at least 0.15 eV. Its barrier is r²SCAN's highest saddle over the start, with no zero-point energy or correction for images. Where it has several, those within 0.1 eV of that one were tested too, and some lower ones, as where its prefactor is large. Its rate adds the waiting time over any of them that lengthens the wait by a quarter or more in some method. An untested one may still be the slowest. A rate is along that one way, and counts no time in any minimum but the start. A hop's end may fall further. A single hop may be undone, so these aren't the activation energies of diffusion. Climbing-image nudged elastic bands (NEBs) ran towards the likeliest neighbouring minima. A saddle was sought at each hump, and any that converged was relaxed down both sides, until saddles, or NEBs with no hump, joined the two ends, or a few rounds had run. The lowest hops found are given, with each sort of end in turn. Rates are from harmonic transition-state theory with quantum modes and no thermal expansion, times Skodje and Truhlar's tunnelling factor for a parabolic barrier. A prefactor is one saddle's rate divided by exp(−barrier/kT), so it includes the zero-point energy, which the barrier leaves out. Every method's rate has r²SCAN's prefactor, in which any other mode within 15 cm⁻¹ of zero counts as 15. The modes are the whole cell's, at the lower cutoff. Structures and charges are r²SCAN's. In, Ga and Zn count as bonded to O within 2.65, 2.35 and 2.5 Å, and to H within 2.45, 2.2 and 2.25. A bond to O is broken or made if it passes that by 0.15 Å on both sides. Coordinates are in Å from the O, the vacant site, the H or the middle of two H.", "film's_making": "The film is modelled by 8 cubic, periodic and stoichiometric cells of 180 atoms, with no surface and no hydrogen of their own. A learned potential cooled each from a melt, at 10 K/ps from 1,900 to 700 K, at no pressure. r²SCAN relaxed the cells to zero pressure, though a cube keeps a shear stress of about 1 GPa, and aged them: it put a vacancy (neutral, and +2) or a proton at each O, or a hydride beside each metal atom, relaxed, undid that and relaxed again, and kept any form that was over 0.04 eV lower with no O–O or metal–metal bond. A wider search can still find lower ones. A sputtered or ALD film isn't made so, and its structure may differ.", "known_errors": "At 34 sites r²SCAN's search was repeated with twice the effort and another seed. Of their 50 lowest barriers, 37 stayed within 0.05 eV. The rest moved by a median of 24%, and three several-fold, mostly as the defect began in another form. At the full cutoff and with opposite finite differences, 12 hops' r²SCAN prefactors moved by 0.08 of a decade (root mean square; 20%), but the harmonic approximation itself wasn't tested. Converged again in cells eight times as large, in r²SCAN at the lower cutoff, 61 barriers moved by 0.10 eV (root mean square; 12% of their mean), and most where the defect rearranges the film widely. Nine more had saddles whose filled level lay over r²SCAN's conduction edge or within 0.3 eV of it, and at least four of those ionised. Even with their electrons kept at the defect, the nine fell by 25% on average (17% in HSE06 at those structures), and two by over 75%. At the same structures, 31 r²SCAN barriers differed in VASP by 0.05 eV (root mean square; 6%). Against the RPA at the same structures, 36 barriers of defects with H were on average 12% lower in r²SCAN, and 7 to 8% in HSE06 and DD-PBE0, while HISS's scattered by 12%. For 24 of bare vacancies, the root mean square difference was 5% in HSE06 and DD-PBE0, 10% in r²SCAN and 14% in HISS. ", "lab_check": "We found no measurement of single hops in a film, or of H⁻'s, so only H⁺'s long-range diffusion was tested. For H⁺ in crystalline In₂O₃, HSE06's diffusivity at 450 °C was 6 times the measured one, within our bar of 30 times, but its activation energy was 44% (0.21 eV) too high, which misses our bar of 25%. In amorphous InGaZnO₄, HSE06's diffusivity (a geometric mean of eight cells) was off from four measured ones by a factor of 12 (from the logarithms' root mean square), within the bar of 30, being about 12 times too low at 100 °C and 19 times too high at 400. Its activation energy was 54% (0.44 eV) over the slope through those four, which misses the bar of 25%, and the other methods' were 46 to 68% over. The search was widened after the first comparison, in which HSE06 had a factor of 14 and 61%. The four are from one study, by way of a later paper's figure, of films rich in H whose ratio we took to be 1:1:1, and don't lie on one line: deuterium's slope up to 200 °C is 0.89 eV, and H's from 300 °C is 1.29. In crystalline ZnO, where we set no bar as measured slopes disagree, HSE06's diffusivity at 300 °C was about 85 times two measured ones, which traps may lower. Models of films' anneals and transistors' drift that were built on like calculations have missed their tests against measurements.", "cell": {"atoms": "In24 Ga48 O108", "side_Å": 13.1, "film's_density_g/cm³": 5.82}, "site": "cell 4, site 100, an O that was chosen at random, apart from its cell's others", "charges": [{"charge": "+1", "start": {"hydrogen_is": "a hydroxyl", "hydrogen": [{"nearest_O_Å": 0.994, "next_O_Å": 1.68, "between_those_O_Å": 2.64, "nearest_O's_metals": "Ga at 1.86 Å (4 O), Ga at 1.88 Å (5 O)", "Bader_charge_e": 0.66}]}, "search": "17 relaxations at neighbouring places, 49 NEBs and 38 saddles", "hops": [{"hop": "the proton moves to another O", "found_by": "the search from cell 4, site 120, which reached this same start", "saddles_on_the_way": 4, "at_the_highest": "a rearrangement on the way", "H_moves_Å": [1.52], "film's_change": {"furthest_move": "Ga by 1.19 Å", "move_over_0.5_Å": "1 Ga and 3 O", "bonds_broken": "3 Ga–O", "bonds_made": "2 In–O and 2 Ga–O"}, "saddle": {"its_unstable_mode_moves_most": "O", "hydrogen": [{"nearest_O_Å": 1.029, "next_O_Å": 1.58, "between_those_O_Å": 2.58, "nearest_O's_metals": "Ga at 1.88 Å (4 O), Ga at 1.91 Å (5 O)", "Bader_charge_e": 0.65}], "moving_O's_metals": "Ga at 1.84 Å (4 O), In at 2.04 Å (6 O)", "atoms_within_3.5_Å_of_the_moving_O_xyz": "O 0.00 0.00 0.00; H 1.16 0.92 0.53; Ga -1.64 0.82 0.21; In 0.58 -1.91 -0.43; O 1.93 1.61 0.59; O -1.19 2.07 -1.08; O -1.50 1.07 2.07; O 2.37 -1.37 0.56; O -0.69 -2.32 1.41; Ga -0.61 1.10 -2.59; In -0.68 -0.72 2.75; O -3.03 -0.51 0.04; O -1.44 -2.56 -1.17; O 1.23 1.72 -2.42; Ga 1.85 2.61 -1.00; O -0.11 -0.58 -3.35", "imaginary_wavenumber_cm⁻¹": 76}, "end": {"hydrogen_is": "a hydroxyl", "hydrogen": [{"nearest_O_Å": 1.002, "next_O_Å": 1.7, "between_those_O_Å": 2.7, "nearest_O's_metals": "Ga at 1.97 Å (5 O), In at 2.09 Å (6 O)", "Bader_charge_e": 0.64}]}, "end_over_the_start_eV": {"r²SCAN": 0.45, "HSE06": 0.51, "DD-PBE0": 0.52, "HISS": 0.55}, "barrier_eV": {"r²SCAN": 0.63, "HSE06": 0.68, "DD-PBE0": 0.7, "HISS": 0.73}, "barrier's_range_across_methods": {"eV": 0.11, "percent_of_their_mean": 16}, "zero-point_change_eV": -0.03, "other_saddles_that_slow_it": [{"over_r²SCAN's_highest_eV": {"r²SCAN": -0.02, "HSE06": 0.01, "DD-PBE0": 0.03, "HISS": 0.09}, "imaginary_wavenumber_cm⁻¹": 643, "zero-point_change_eV": -0.12, "prefactor_THz": {"100 °C": 120.0, "250 °C": 46.0, "400 °C": 28.0}}], "rates": {"100 °C": {"prefactor_THz": 3.4, "log10_of_the_rate_per_second": {"r²SCAN": 4.1, "HSE06": 3.3, "DD-PBE0": 3.1, "HISS": 2.5}, "range_in_decades": 1.6, "H's_rate_over_D's": 1.3}, "250 °C": {"prefactor_THz": 2.7, "log10_of_the_rate_per_second": {"r²SCAN": 6.4, "HSE06": 5.8, "DD-PBE0": 5.7, "HISS": 5.2}, "range_in_decades": 1.2, "H's_rate_over_D's": 1.2}, "400 °C": {"prefactor_THz": 2.4, "log10_of_the_rate_per_second": {"r²SCAN": 7.7, "HSE06": 7.2, "DD-PBE0": 7.1, "HISS": 6.8}, "range_in_decades": 0.9, "H's_rate_over_D's": 1.2}}, "notes": ["At the saddle, relaxing in HSE06 led to another structure, with a move of 0.6 Å, so that has no value.", "At the end, relaxing in HSE06 led to another structure, with a move of 0.6 Å, so that has no value.", "Its rates, and H's over D's (in r²SCAN), count the other saddle given too, while the barrier and the prefactor beside them are those of r²SCAN's highest alone. A height over it is from single points at both saddles, as the search left them, with spin tested only at a narrow gap."]}, {"hop": "the proton moves to another O", "saddles_on_the_way": 4, "H_moves_Å": [0.53], "film's_change": {"furthest_move": "Ga by 1.50 Å", "move_over_0.5_Å": "2 Ga, 6 O and 1 In", "bonds_broken": "1 In–O and 5 Ga–O", "bonds_made": "4 Ga–O"}, "saddle": {"its_unstable_mode_moves_most": "H", "hydrogen": [{"nearest_O_Å": 1.231, "next_O_Å": 1.25, "between_those_O_Å": 2.47, "nearest_O's_metals": "Ga at 1.99 Å (5 O), Ga at 2.00 Å (4 O), Ga at 2.05 Å (4 O)", "Bader_charge_e": 0.63}], "atoms_within_3.5_Å_of_the_moving_H_xyz": "H 0.00 0.00 0.00; O -0.39 1.16 -0.08; O 0.29 -1.21 -0.11; Ga 1.50 -1.30 -1.58; Ga -2.40 0.83 -0.31; O -2.18 -0.53 -1.51; Ga -0.13 2.20 -1.77; Ga 0.64 -2.33 1.54; Ga 0.21 2.73 0.99; In -1.33 -2.35 -1.26; O 1.27 1.72 2.28; O 2.98 0.93 0.01; O -0.80 -1.67 2.62; O 1.91 0.17 -2.65; O 2.42 -1.71 1.47; O -3.11 0.61 1.35; O -0.58 1.19 -3.18", "imaginary_wavenumber_cm⁻¹": 961}, "end": {"hydrogen_is": "a hydroxyl", "hydrogen": [{"nearest_O_Å": 1.003, "next_O_Å": 1.73, "between_those_O_Å": 2.7, "nearest_O's_metals": "Ga at 1.95 Å (4 O), Ga at 2.07 Å (5 O), In at 2.32 Å (6 O)", "Bader_charge_e": 0.64}]}, "end_over_the_start_eV": {"r²SCAN": 0.5, "HSE06": 0.48, "DD-PBE0": 0.49, "HISS": 0.48, "HSE06, relaxed": 0.49}, "barrier_eV": {"r²SCAN": 0.68, "HSE06": 0.71, "DD-PBE0": 0.74, "HISS": 0.8, "HSE06, relaxed": 0.72}, "barrier's_range_across_methods": {"eV": 0.11, "percent_of_their_mean": 16}, "zero-point_change_eV": -0.11, "rates": {"100 °C": {"prefactor_THz": 79.0, "log10_of_the_rate_per_second": {"r²SCAN": 4.7, "HSE06": 4.3, "DD-PBE0": 3.9, "HISS": 3.1, "HSE06, relaxed": 4.2}, "range_in_decades": 1.5, "H's_rate_over_D's": 3.7}, "250 °C": {"prefactor_THz": 27.0, "log10_of_the_rate_per_second": {"r²SCAN": 6.9, "HSE06": 6.6, "DD-PBE0": 6.3, "HISS": 5.8, "HSE06, relaxed": 6.5}, "range_in_decades": 1.1, "H's_rate_over_D's": 2.6}, "400 °C": {"prefactor_THz": 16.0, "log10_of_the_rate_per_second": {"r²SCAN": 8.1, "HSE06": 7.9, "DD-PBE0": 7.7, "HISS": 7.2, "HSE06, relaxed": 7.8}, "range_in_decades": 0.9, "H's_rate_over_D's": 2.1}}}, {"hop": "the proton moves to another O", "saddles_on_the_way": 6, "at_the_highest": "H turns on its O", "H_moves_Å": [3.85], "film's_change": {"furthest_move": "Ga by 1.50 Å", "move_over_0.5_Å": "2 Ga, 8 O and 2 In", "bonds_broken": "2 In–O and 6 Ga–O", "bonds_made": "1 In–O and 3 Ga–O"}, "saddle": {"its_unstable_mode_moves_most": "H", "hydrogen": [{"nearest_O_Å": 0.975, "next_O_Å": 1.79, "between_those_O_Å": 2.58, "nearest_O's_metals": "Ga at 1.89 Å (4 O), Ga at 1.97 Å (4 O)", "Bader_charge_e": 0.58}], "atoms_within_3.5_Å_of_the_moving_H_xyz": "H 0.00 0.00 0.00; O -0.02 -0.56 0.80; O 0.14 1.74 -0.37; Ga 0.86 0.78 1.81; Ga -1.88 -1.08 0.40; Ga 0.58 1.00 -1.97; O 0.03 -0.65 -2.46; O -2.36 -0.06 -1.05; O -1.56 -2.41 -0.80; O 2.41 1.14 -1.60; O -0.54 1.64 2.61; O 2.37 1.78 1.42; Ga -1.88 -1.34 -2.44", "imaginary_wavenumber_cm⁻¹": 333}, "end": {"hydrogen_is": "a hydroxyl", "hydrogen": [{"nearest_O_Å": 0.975, "next_O_Å": 2.03, "between_those_O_Å": 2.68, "nearest_O's_metals": "Ga at 1.86 Å (4 O), In at 2.14 Å (7 O)", "Bader_charge_e": 0.6}]}, "end_over_the_start_eV": {"r²SCAN": 0.72, "HSE06": 0.7, "DD-PBE0": 0.68, "HISS": 0.6, "HSE06, relaxed": 0.7}, "barrier_eV": {"r²SCAN": 1.27, "HSE06": 1.23, "DD-PBE0": 1.22, "HISS": 1.16, "HSE06, relaxed": 1.24}, "barrier's_range_across_methods": {"eV": 0.12, "percent_of_their_mean": 10}, "zero-point_change_eV": 0.04, "other_saddles_that_slow_it": [{"over_r²SCAN's_highest_eV": {"r²SCAN": -0.03, "HSE06": -0.04, "DD-PBE0": -0.04, "HISS": -0.06}, "imaginary_wavenumber_cm⁻¹": 308, "zero-point_change_eV": -0.03, "prefactor_THz": {"100 °C": 1.1, "250 °C": 0.68, "400 °C": 0.51}}], "rates": {"100 °C": {"prefactor_THz": 0.19, "log10_of_the_rate_per_second": {"r²SCAN": -6.0, "HSE06": -5.3, "DD-PBE0": -5.2, "HISS": -4.4, "HSE06, relaxed": -5.5}, "range_in_decades": 1.6, "H's_rate_over_D's": 1.2}, "250 °C": {"prefactor_THz": 0.25, "log10_of_the_rate_per_second": {"r²SCAN": -0.9, "HSE06": -0.5, "DD-PBE0": -0.4, "HISS": 0.2, "HSE06, relaxed": -0.6}, "range_in_decades": 1.2, "H's_rate_over_D's": 1.2}, "400 °C": {"prefactor_THz": 0.29, "log10_of_the_rate_per_second": {"r²SCAN": 1.8, "HSE06": 2.1, "DD-PBE0": 2.2, "HISS": 2.7, "HSE06, relaxed": 2.1}, "range_in_decades": 0.9, "H's_rate_over_D's": 1.3}}, "notes": ["Its rates, and H's over D's (in r²SCAN), count the other saddle given too, while the barrier and the prefactor beside them are those of r²SCAN's highest alone. A height over it is from single points at both saddles, as the search left them, with spin tested only at a narrow gap. Relaxed HSE06 takes HSE06's."]}, {"hop": "the proton moves to another O", "saddles_on_the_way": 3, "H_moves_Å": [3.7], "film's_change": {"furthest_move": "Ga by 1.31 Å", "move_over_0.5_Å": "1 Ga, 6 O and 1 In", "bonds_broken": "2 In–O and 5 Ga–O", "bonds_made": "2 In–O and 5 Ga–O"}, "saddle": {"its_unstable_mode_moves_most": "H", "hydrogen": [{"nearest_O_Å": 1.218, "next_O_Å": 1.3, "between_those_O_Å": 2.5, "nearest_O's_metals": "Ga at 1.93 Å (5 O), Ga at 2.05 Å (5 O), In at 2.33 Å (6 O)", "Bader_charge_e": 0.61}], "atoms_within_3.5_Å_of_the_moving_H_xyz": "H 0.00 0.00 0.00; O -0.98 0.08 -0.72; O 1.18 -0.23 0.51; Ga 1.88 0.57 -1.02; Ga -2.06 -1.29 0.12; Ga -0.49 -1.01 -2.39; O 1.48 2.19 -0.19; Ga 1.89 1.10 1.64; O 1.27 -0.41 -2.41; O -0.95 -2.36 -1.09; O -1.77 -1.18 1.94; O -1.80 2.61 0.08; O 0.60 1.93 2.61; In -2.68 1.47 -1.50", "imaginary_wavenumber_cm⁻¹": 1118}, "end": {"hydrogen_is": "a hydroxyl", "hydrogen": [{"nearest_O_Å": 0.97, "next_O_Å": 2.04, "between_those_O_Å": 2.6, "nearest_O's_metals": "Ga at 1.92 Å (5 O), In at 2.21 Å (6 O)", "Bader_charge_e": 0.61}]}, "end_over_the_start_eV": {"r²SCAN": 1.01, "HSE06": 1.0, "DD-PBE0": 0.99, "HISS": 0.99, "HSE06, relaxed": 1.01}, "barrier_eV": {"r²SCAN": 1.4, "HSE06": 1.43, "DD-PBE0": 1.46, "HISS": 1.57, "HSE06, relaxed": 1.43}, "barrier's_range_across_methods": {"eV": 0.17, "percent_of_their_mean": 12}, "zero-point_change_eV": -0.09, "rates": {"100 °C": {"prefactor_THz": 42.0, "log10_of_the_rate_per_second": {"r²SCAN": -5.3, "HSE06": -5.7, "DD-PBE0": -6.0, "HISS": -7.6, "HSE06, relaxed": -5.7}, "range_in_decades": 2.4, "H's_rate_over_D's": 5.2}, "250 °C": {"prefactor_THz": 11.0, "log10_of_the_rate_per_second": {"r²SCAN": -0.4, "HSE06": -0.7, "DD-PBE0": -1.0, "HISS": -2.1, "HSE06, relaxed": -0.8}, "range_in_decades": 1.7, "H's_rate_over_D's": 3.0}, "400 °C": {"prefactor_THz": 6.1, "log10_of_the_rate_per_second": {"r²SCAN": 2.3, "HSE06": 2.1, "DD-PBE0": 1.9, "HISS": 1.0, "HSE06, relaxed": 2.0}, "range_in_decades": 1.3, "H's_rate_over_D's": 2.3}}}]}, {"charge": "−1", "start": {"hydrogen_is": "H on metal", "hydrogen": [{"nearest_O_Å": 2.476, "its_metals": "Ga at 1.63 Å (3 O), In at 1.87 Å (4 O)", "Bader_charge_e": -0.45}]}, "search": "22 relaxations at neighbouring places, 17 NEBs and 21 saddles", "ionising": "It can give electrons to the conduction band, as it becomes a hydroxyl. In r²SCAN the lowest such way found has its top 1.24 eV over the start. That is only an upper bound, and has no rate, since the band lies well over its true edge at this k-point.", "hops": [{"hop": "H moves among the metals", "saddles_on_the_way": 1, "at_the_highest": "a rearrangement on the way", "H_moves_Å": [2.71], "film's_change": {"furthest_move": "O by 1.26 Å", "move_over_0.5_Å": "5 O and 1 Ga", "bonds_broken": "1 In–O and 3 Ga–O", "bonds_made": "1 In–O and 4 Ga–O"}, "saddle": {"its_unstable_mode_moves_most": "Ga", "hydrogen": [{"nearest_O_Å": 2.335, "its_metals": "Ga at 1.74 Å (4 O), In at 2.03 Å (5 O)", "Bader_charge_e": -0.46}], "moving_O's_metals": "Ga at 1.96 Å (4 O), In at 2.05 Å (5 O), In at 2.36 Å (5 O)", "atoms_within_3.5_Å_of_the_moving_O_xyz": "O 0.00 0.00 0.00; Ga 0.19 0.37 -1.91; In -0.11 -2.00 0.43; H -1.34 1.10 -1.56; In -1.97 1.24 0.37; Ga 0.85 1.93 1.53; O 2.11 0.76 -1.88; O -0.86 2.10 1.86; O 1.91 -2.45 0.91; O 1.47 2.88 0.12; O 0.35 -1.05 -3.14; O 1.90 0.84 2.60; O -3.33 -0.32 0.29; O -1.08 -2.35 2.22", "imaginary_wavenumber_cm⁻¹": 124}, "end": {"hydrogen_is": "H on metal", "hydrogen": [{"nearest_O_Å": 2.162, "its_metals": "Ga at 1.52 Å (3 O), In at 2.32 Å (5 O)", "Bader_charge_e": -0.36}]}, "end_over_the_start_eV": {"r²SCAN": 0.6, "HSE06": 0.68, "DD-PBE0": 0.72, "HISS": 0.85, "HSE06, relaxed": 0.64}, "barrier_eV": {"r²SCAN": 0.89, "HSE06": 0.99, "DD-PBE0": 1.05, "HISS": 1.28, "HSE06, relaxed": 0.99}, "barrier's_range_across_methods": {"eV": 0.39, "percent_of_their_mean": 38}, "zero-point_change_eV": -0.1, "rates": {"100 °C": {"prefactor_THz": 260.0, "log10_of_the_rate_per_second": {"r²SCAN": 2.4, "HSE06": 1.0, "DD-PBE0": 0.3, "HISS": -2.9, "HSE06, relaxed": 1.1}, "range_in_decades": 5.3, "H's_rate_over_D's": 1.3}, "250 °C": {"prefactor_THz": 160.0, "log10_of_the_rate_per_second": {"r²SCAN": 5.7, "HSE06": 4.6, "DD-PBE0": 4.1, "HISS": 1.9, "HSE06, relaxed": 4.7}, "range_in_decades": 3.8, "H's_rate_over_D's": 1.2}, "400 °C": {"prefactor_THz": 120.0, "log10_of_the_rate_per_second": {"r²SCAN": 7.5, "HSE06": 6.7, "DD-PBE0": 6.3, "HISS": 4.5, "HSE06, relaxed": 6.7}, "range_in_decades": 2.9, "H's_rate_over_D's": 1.1}}}, {"hop": "from H on metal to a hydroxyl", "saddles_on_the_way": 1, "H_moves_Å": [3.38], "film's_change": {"furthest_move": "In by 0.50 Å"}, "saddle": {"its_unstable_mode_moves_most": "H", "hydrogen": [{"nearest_O_Å": 1.484, "its_metals": "Ga at 1.78 Å (3 O), In at 1.88 Å (4 O)", "Bader_charge_e": -0.07}], "atoms_within_3.5_Å_of_the_moving_H_xyz": "H 0.00 0.00 0.00; O 0.35 -0.61 1.31; Ga -0.73 0.86 -1.38; In -1.04 -1.56 -0.06; O -0.10 2.35 -0.42; Ga 2.11 -0.30 1.23; O 2.47 0.27 -0.49; O -2.60 -0.52 0.97; O 0.43 -2.80 -1.10; O -2.53 0.55 -1.72; In 2.04 2.34 -0.12; O -0.15 1.10 -3.07", "imaginary_wavenumber_cm⁻¹": 1145}, "end": {"hydrogen_is": "a hydroxyl", "hydrogen": [{"nearest_O_Å": 0.971, "next_O_Å": 2.16, "between_those_O_Å": 3.12, "nearest_O's_metals": "Ga at 1.85 Å (4 O), In at 2.25 Å (4 O)", "Bader_charge_e": 0.61}], "trapped_electrons": {"of_the_highest_filled_level": "In with 4 O has 21% (and gains 0.57 e), Ga with 3 O has 19% (and gains 0.53 e)", "closest_of_those_metals": "In–Ga at 2.52 Å, against 3.38 in the perfect film"}}, "end_over_the_start_eV": {"r²SCAN": -0.72, "HSE06": -0.78, "DD-PBE0": -0.75, "HISS": -0.65, "HSE06, relaxed": -0.77}, "barrier_eV": {"r²SCAN": 1.2, "HSE06": 1.23, "DD-PBE0": 1.27, "HISS": 1.4, "HSE06, relaxed": 1.23}, "barrier's_range_across_methods": {"eV": 0.21, "percent_of_their_mean": 16}, "zero-point_change_eV": -0.07, "rates": {"100 °C": {"prefactor_THz": 88.0, "log10_of_the_rate_per_second": {"r²SCAN": -2.2, "HSE06": -2.7, "DD-PBE0": -3.2, "HISS": -5.0, "HSE06, relaxed": -2.7}, "range_in_decades": 2.8, "H's_rate_over_D's": 3.4}, "250 °C": {"prefactor_THz": 34.0, "log10_of_the_rate_per_second": {"r²SCAN": 2.0, "HSE06": 1.7, "DD-PBE0": 1.3, "HISS": 0.0, "HSE06, relaxed": 1.7}, "range_in_decades": 2.0, "H's_rate_over_D's": 2.1}, "400 °C": {"prefactor_THz": 23.0, "log10_of_the_rate_per_second": {"r²SCAN": 4.4, "HSE06": 4.1, "DD-PBE0": 3.9, "HISS": 2.9, "HSE06, relaxed": 4.1}, "range_in_decades": 1.6, "H's_rate_over_D's": 1.8}}}]}], "note_on_the_runs": "A run of rough relaxations has up to four, with the time of all and the steps of the longest.", "run_times": ["rough r²SCAN relaxations of a search, in our DFT code, 17 runs (181 atoms): 59 to 567 s each on 8 vCPUs (AMD EPYC, Intel Xeon).", "rough r²SCAN bands, with their saddles and descents, in our DFT code, 185 runs (181 atoms): 85 to 3,835 s each on 8 vCPUs (AMD EPYC, AMD EPYC 9755, AMD EPYC 9845, Intel Xeon).", "r²SCAN saddle search and single point, in our DFT code, 9 runs (181 atoms): 212 to 1,038 s each on 8 vCPUs (AMD EPYC, Intel Xeon).", "single points in HSE06, DD-PBE0, HISS, with the search for lower states, in our DFT code, 16 runs (181 atoms): 42 to 95 s each on one H100.", "HSE06 saddle search and single point, in our DFT code, 8 runs (181 atoms): 31 to 86 s each on one H100.", "r²SCAN relaxation and single point, in our DFT code, 8 runs (181 atoms): 169 to 807 s each on 8 vCPUs (AMD EPYC, Intel Xeon).", "HSE06 relaxation and single point, in our DFT code, 8 runs (181 atoms): 23 to 29 s each on one H100.", "the whole cell's rough r²SCAN force constants, by finite differences, in our DFT code, 7 runs (181 atoms): 12,999 to 20,051 s each on 4 vCPUs (AMD EPYC).", "the whole cell's rough r²SCAN force constants, by finite differences, in our DFT code, 6 runs (181 atoms): 192 to 216 s each on one H100.", "single points in r²SCAN, HSE06, DD-PBE0, HISS, with the search for lower states, in our DFT code, 4 runs (181 atoms): 45 to 63 s each on one H100.", "rough r²SCAN bands, with their saddles and descents, in our DFT code, 13 runs (181 atoms): 717 to 5,189 s each on 4 vCPUs (AMD EPYC, Intel Xeon).", "a rough r²SCAN saddle and its descents, in our DFT code (181 atoms): 508 s on 4 vCPUs (Intel Xeon)."]}